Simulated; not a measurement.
{"property": "capture of carriers at a defect's level", "host": "β-Ga₂O₃", "formula": "Ga2O3", "space_group": "C2/m", "defect": "Zn on a site of Ga", "symbol": "Zn_Ga", "level": "(+1/0)", "lies_on": "site 1 of Ga's 2 kinds (4 O at a mean 1.84 Å in the crystal)", "series": ["Capture at the levels of Zn_Ga in β-Ga₂O₃", "Capture at the (+1/0) level of Zn_Ga in β-Ga₂O₃, alone and with a neighbouring defect", "Capture at the (+1/0) level of defects on a site of Ga in β-Ga₂O₃", "Capture at the (+1/0) level of Zn on a cation's site, in several hosts"], "method": "Every value is calculated by DFT, and not measured, in our plane-wave PAW DFT code. Each is under its method's name: the screened hybrid HSE06; DD-r²SCAN, which is r²SCAN with a share of 1/ε∞ = 0.265 of unscreened exact exchange; the middle-range hybrid HISS; or plain r²SCAN, whose gap is too narrow. The cell has 170 sites, on r²SCAN's lattice, with one mean-value k-point and smooth cutoffs centred on 510 eV (HSE06 and HISS) and 540 eV (DD-r²SCAN and r²SCAN). Each charge's start came from a search of many sites, shapes and spins in r²SCAN and HSE06, on an earlier build. HSE06 relaxed those starts. To find two states that a downhill path joins, one charge's structure is then given the other charge and relaxed. Each method relaxed both states at those spins, and followed each along the line through the minima, with closed shells kept unpolarised. Lower electronic states were searched for at both minima's structures, and not at the other points. The points take a looser SCF tolerance than the default, which moved a test's energy by under 0.2 meV. Where the carrier leaves its orbital on the defect, the difference of the two curves is extended as a straight line. Levels have Kumagai and Oba's correction (Phys. Rev. B 89, 195205), and count from that method's own band edges. The ions beyond the cell are added, as a second vibration that a point charge displaces, to the relaxation energies, Huang–Rhys factors, light, barriers and cross-sections. Cross-sections follow Alkauskas, Yan and Van de Walle (Phys. Rev. B 90, 075202), on each method's anharmonic curves. All take HSE06's electron–phonon coupling with the bands within 26 meV of the edge, uncorrected for the cell's charge, and a point charge's Sommerfeld factor at HSE06's harmonic mean mass. That analysis is by our own code. There is no spin–orbit coupling, dispersion term, vibrational entropy or narrowing of the gap by vibrations.", "lab_check": {"result": "This kind missed most of the marks that were set before it was compared with measurements. Only its levels passed. The figures are HSE06's, mostly for Si, Ge and GaN, and no gate oxide or silicon nitride was checked.", "levels": "Passed in HSE06 and DD-r²SCAN, and missed in the other two. 55 of 57 were found, and missed by 0.13 eV on average (10% of the gap), and by up to 0.67. DD-r²SCAN's missed by 0.13, HISS's by 0.18 and r²SCAN's by 0.28. Differences within a host missed by 0.14 eV, which is 90% of their mean size, though those over 0.2 eV had the right sign in 93% of pairs. The only three in oxides (Ga₂O₃ and ZnO) were all about 0.4 eV too shallow (34 to 71% of their depth). HSE06's gaps of GaN and AlN are 8% too narrow, and the other hybrids' 5 to 16% too wide. Oxides' gaps may be further off.", "relaxation_energies": "Missed. 20 were too large by 0.17 eV on average (53% of the measured mean), as an offset and not a factor, and the other hybrids' were larger still. In GaN about 0.07 eV of that comes from how the measured ones are defined. Changes within a host were good to 28%, and those over 0.1 eV had the right sign in 96% of pairs. Ten phonon energies were 37% too low, largely as they leave out the ions beyond the cell.", "light": "Missed. All 16 energies were too low, by 0.45 eV on average (17%; DD-r²SCAN's missed by 12% and HISS's by 11%) and by up to 1.3 in ZnO, though changes over 0.2 eV within a host all had the right sign. Ten widths in GaN were within 11% on average, but their order was unreliable.", "cross_sections": "Missed badly. 30 of 44 got a value. The 16 that release under three times their relaxation energy were off by a median factor of 10, and by up to 10⁵. The other 14 were off by a median factor of about 6,000, and by up to 10¹⁰ or more, nearly all too low, as were all 7 at attractive centres.", "barriers": "Missed. The cross-sections' own had a value for only 11, which missed by 0.02 eV on average, or as much as their size. Of the 16 classical barriers on the curves, 8 were under 0.1 eV, and the rest were 0.12 to 2.3 eV. So a high barrier or a small cross-section here doesn't show that the real capture is slow."}, "known_error": "A random sample, of 69 levels of 25 defects, was repeated in HSE06 in a cell about twice as large, at one k-point. In gaps over 2 eV the levels moved by 0.3% of the gap on average, the relaxation energies by 1.5% of their mean and the barriers by 5% of theirs. In narrower gaps those were 1.3%, 7% and 27%, the last mostly in a few cases. Cross-sections typically moved under twofold, but at worst by over 10⁵ (in Ge). By the later, fuller set of those repeats, about one in nine distances between the minima, and one in seven Huang–Rhys factors, moved by 10% or more. Searching 26 crossings in all coordinates changed their barriers by about 20% of their mean, and lowered 5 by over 0.1 eV. In a small cell, VASP's HSE06 repeated 172 sums of the two relaxation energies to 0.3% of their mean in the wider gaps, and to 0.5% in the narrower. In one more it ended in another electronic state, and was 55% higher. A barrier that rests on an extended curve is rough. Searching 61 defects again, with three times the random moves, found a lower state at 7 of their 183 stable charges (4%).", "definitions": "Q is the mass-weighted distance along the straight line from the higher charge's minimum (x = 0) to the lower's (x = 1). A charge's relaxation energy is its energy at the other's structure above its own minimum. Its phonon energy is from the cell's curvature along Q about that minimum, and its Huang–Rhys factor counts the phonons in its relaxation. A barrier on the curves is the least classical energy at which the two states meet, with the carrier at its band's edge. Tunnelling or a crossing off the line can make a real activation energy far lower, and a repulsive centre's field adds to it. Marcus's is (released − λ)²/4λ, for the mean relaxation energy λ, where the two are within twofold. A capture is inverted if it releases more than the final charge's relaxation energy. Light's energies are vertical ones, between the level and that band's edge. They're given where they lie in the gap and both charges keep the carrier on the defect, and don't show that it glows. A width is at half height, for a Gaussian. It takes one vibration along the line for all those in the cell, and so is narrower than they would give wherever soft and stiff ones both take part. A cross-section is for direct capture by many phonons alone, into one final structure, and is the coefficient over √(3kT/m), with the density-of-states mass. It leaves out capture through excited or hydrogen-like states, other vibrations, Auger capture and light, so a real one can be far larger. The carrier is taken to be in its band, though many oxides trap holes by themselves. A host's atom between the sites, with an empty site beside it, has sometimes just swung aside by about 1 Å, with its bonds whole. A small v is a vacancy.", "notes_with_values_in_HSE06_unless_they_name_another_method": ["In this host HSE06 traps a hole with no defect, about 0.24 eV from its band's edge. So a defect binds one only by as much as its level is deeper than that.", "Some of these results are doubtful; see the notes after them."], "band_gap_eV": {"HSE06": 4.21, "DD-r²SCAN": 5.54, "HISS": 5.39, "r²SCAN": 3.02}, "level_above_valence_band_eV": {"HSE06": 0.7, "DD-r²SCAN": 1.43, "HISS": 1.23, "r²SCAN": -0.01}, "distance_between_the_minima_u½Å": {"HSE06": 2.42, "DD-r²SCAN": 2.69, "HISS": 2.8, "r²SCAN": 1.92}, "longest_move_of_an_atom_Å": {"HSE06": 0.25, "DD-r²SCAN": 0.2, "HISS": 0.19, "r²SCAN": 0.15}, "part_of_each_relaxation_energy_from_ions_beyond_the_cell_eV": 0.3, "states": [{"charge": 1, "net_spin_μB": 2, "structure_in_HSE06": "One Zn lies on a 4-fold site of Ga, with 4 O at 1.85 to 2.01 Å.", "relaxation_is_a_rough_one_from_an_extended_curve_in": "HSE06 and r²SCAN", "relaxation_energy_eV": {"HSE06": 1.01, "DD-r²SCAN": 1.19, "HISS": 1.28, "r²SCAN": 0.52}, "phonon_energy_meV": {"HSE06": 34, "DD-r²SCAN": 32, "HISS": 32, "r²SCAN": 24}, "Huang_Rhys_factor": {"HSE06": 25.0, "DD-r²SCAN": 31.0, "HISS": 34.0, "r²SCAN": 13.0}}, {"charge": 0, "net_spin_μB": 1, "structure_in_HSE06": "One Zn lies on a 4-fold site of Ga, with 4 O at 1.88 to 2.02 Å.", "relaxation_energy_eV": {"HSE06": 1.31, "DD-r²SCAN": 1.44, "HISS": 1.5, "r²SCAN": 0.74}, "phonon_energy_meV": {"HSE06": 39, "DD-r²SCAN": 38, "HISS": 38, "r²SCAN": 30}, "Huang_Rhys_factor": {"HSE06": 30.0, "DD-r²SCAN": 34.0, "HISS": 35.0, "r²SCAN": 19.0}}], "electron_capture": {"reaction": "Zn_Ga(+1) + e⁻ → Zn_Ga(0)", "centre": "attractive", "energy_released_eV": {"HSE06": 3.51, "DD-r²SCAN": 4.11, "HISS": 4.16, "r²SCAN": 3.03}, "barrier_rests_on_an_extended_curve_in": "HSE06, DD-r²SCAN, HISS and r²SCAN", "Marcus's_barrier_eV": {"HSE06": 1.19, "DD-r²SCAN": 1.48, "HISS": 1.38, "r²SCAN": 2.29}, "emitted_light_eV": {"HSE06": 2.2, "DD-r²SCAN": 2.67, "HISS": 2.66, "r²SCAN": 2.29}, "its_width_at_0_K_eV": {"DD-r²SCAN": 0.61, "HISS": 0.61, "r²SCAN": 0.49}, "absorbed_light_that_frees_the_carrier_eV": {"DD-r²SCAN": 5.3}, "doubts_on_the_cross_section": "The coupling along the line is very weak, as it is where symmetry forbids it, so other vibrations, or a band just past the edge, may carry the capture. The coupling was taken at a minimum beyond the stretch over which the curves follow one orbital, so it may be another orbital's. An attractive centre often captures much faster through its hydrogen-like states.", "direct_multiphonon_cross_section_at_300_K_cm²": {"HSE06": "under 1e-24", "DD-r²SCAN": "under 1e-24", "HISS": "under 1e-24", "r²SCAN": "under 1e-24"}, "in_HSE06": {"coupling_eV_per_u½Å": 0.0005, "coupling_taken_at": "Zn_Ga(+1)", "Sommerfeld_factor_at_300_K": 7.7}}, "hole_capture": {"reaction": "Zn_Ga(0) + h⁺ → Zn_Ga(+1)", "centre": "neutral", "energy_released_eV": {"HSE06": 0.7, "DD-r²SCAN": 1.43, "HISS": 1.23, "r²SCAN": -0.01}, "barrier_rests_on_an_extended_curve_in": "HSE06, DD-r²SCAN and r²SCAN", "barrier_on_the_curves_eV": {"HSE06": 0.03, "DD-r²SCAN": 0.02, "HISS": 0.0}, "Marcus's_barrier_eV": {"HSE06": 0.05, "DD-r²SCAN": 0.0, "HISS": 0.0, "r²SCAN": 0.16}, "emitted_light_eV": {"DD-r²SCAN": 0.24}, "absorbed_light_that_frees_the_carrier_eV": {"HSE06": 2.01, "DD-r²SCAN": 2.87, "HISS": 2.73, "r²SCAN": 0.73}, "doubts_on_the_cross_section": "The coupling was taken at a minimum beyond the stretch over which the curves follow one orbital, so it may be another orbital's.", "direct_multiphonon_cross_section_at_300_K_cm²": {"HSE06": 1.5e-15, "DD-r²SCAN": 3.6e-15, "HISS": 5.3e-15, "r²SCAN": 1.3e-17}, "its_range_among_the_hybrids_in_decades": 0.5, "in_HSE06": {"coupling_eV_per_u½Å": 0.013, "coupling_taken_at": "Zn_Ga(+1)", "Sommerfeld_factor_at_300_K": 1.0, "coefficient_at_300_K_cm³_per_s": 9.2e-09, "cross_section_cm²": {"150 K": 2e-15, "450 K": 1.3e-15}, "its_activation_energy_near_300_K_eV": -0.01}}, "agreement_between_methods": {"the_level_lies": {"in the gap's lower half": "HSE06, DD-r²SCAN and HISS", "outside the gap": "r²SCAN"}, "the_lower_barrier_on_the_curves_is": {"the hole's": "HSE06, DD-r²SCAN, HISS and r²SCAN"}, "the_electron's_capture_is": {"inverted": "HSE06, DD-r²SCAN, HISS and r²SCAN"}, "the_hole's_capture_is": {"not inverted": "HSE06, HISS and r²SCAN", "inverted": "DD-r²SCAN"}, "range_of_λ_among_the_hybrids_as_percent_of_its_mean": 18}, "atoms_in_HSE06": {"orbital_that_takes_the_carrier": "By Löwdin's projections at x = 0.5 and one k-point, which can make like atoms differ, it has 61% on O4 (mostly p) and 18% on O6 (mostly p), and 3% on the half of the atoms that is furthest from the defect.", "bonds_and_near_distances_that_change_most_Å_from_+1_to_0": ["O4–O6 2.39 → 2.80", "O4–Ga3 2.037 → 1.875", "Ga1–O4 1.910 → 1.806", "O4–Zn1 2.007 → 1.912", "Ga2–O6 2.021 → 1.949", "Ga3–O8 1.949 → 2.015", "Ga3–O7 2.062 → 2.106"], "columns": "atom | place at x = 0, in Å from the defect's middle | move to x = 1, in Å | moments at x = 0 and 1, in μB | Bader charges likewise", "nearest_atoms": ["Zn1 | 0.00 0.00 0.00 | 0.09 -0.07 0.01 | 0.02 0.01 | 1.36 1.35", "O1 | -0.29 0.00 -1.83 | -0.02 0.01 0.00 | 0.02 0.01 | -1.31 -1.32", "O2 | -1.27 0.00 1.41 | 0.03 0.00 0.00 | 0.00 0.00 | -1.33 -1.33", "O3 | 1.15 1.57 0.51 | 0.01 0.01 -0.02 | 0.67 0.69 | -0.88 -0.87", "O4 | 1.15 -1.57 0.49 | 0.07 -0.01 -0.15 | 0.68 0.00 | -0.87 -1.33", "Ga1 | 0.12 -3.11 0.03 | 0.09 0.07 0.00 | 0.01 0.00 | 1.97 1.97", "O5 | 0.64 1.53 2.83 | -0.01 0.00 0.02 | 0.23 0.20 | -1.20 -1.23", "O6 | 0.64 -1.52 2.83 | -0.06 0.01 0.24 | 0.21 0.00 | -1.21 -1.33", "Ga2 | -1.38 -1.50 2.72 | 0.04 0.00 0.01 | 0.00 0.00 | 2.05 2.05", "Ga3 | 3.18 -1.53 0.68 | -0.11 -0.01 -0.04 | 0.01 0.00 | 2.05 2.05", "O7 | 2.97 0.00 2.05 | -0.02 0.02 0.00 | 0.00 0.00 | -1.34 -1.34", "O8 | 5.01 -1.52 1.33 | -0.05 0.00 0.00 | 0.00 0.00 | -1.35 -1.34"]}, "curves_in_HSE06": {"columns": "x | Q in u½Å | the cell's energy in eV above its own minimum, of Zn_Ga(+1) | of Zn_Ga(0). Brackets mark a point that the curve leaves out, as one charge's electrons are changing their state there or before it, and a dash one that wasn't obtained.", "points": ["-1.57 | -3.80 | 2.638 | –", "-1.20 | -2.91 | 1.432 | –", "-0.82 | -1.99 | 0.623 | –", "-0.42 | -1.03 | 0.157 | (1.351)", "0.00 | 0.00 | 0.000 | (1.017)", "0.25 | 0.61 | 0.050 | 0.596", "0.50 | 1.21 | 0.191 | 0.264", "0.75 | 1.82 | 0.406 | 0.066", "1.00 | 2.42 | (0.658) | 0.000", "1.36 | 3.31 | (0.895) | 0.141", "1.75 | 4.24 | – | 0.604", "2.14 | 5.18 | – | 1.407", "2.54 | 6.15 | – | 2.609"]}, "host_crystal": {"primitive_cell_Å": ["0.0000 3.0398 0.0000", "-1.3888 0.0000 5.6410", "6.1283 -1.5199 0.0022"], "supercell_matrix": [[-2, -2, -1], [-4, 1, 0], [1, -1, -2]], "nearest_image_Å": 12.6, "means_over_directions_in_r²SCAN": {"optical_permittivity": 3.78, "static_permittivity": 11.0, "mean_longitudinal_optical_phonon_meV": 80}, "masses_of_one_band_and_valley_in_HSE06": {"electron": {"density_of_states": 0.27, "harmonic_mean": 0.27}, "hole": {"density_of_states": 3.7, "harmonic_mean": 3.6}}}, "notes_on_the_results": {"notes_with_values_in_HSE06_unless_they_name_another_method": ["This Zn_Ga(0) lies 0.02 eV above the lowest that was found at that charge. The level between the two charges' lowest states is at 0.67 eV from the valence band's edge.", "In HSE06 the carrier changes its orbital on the defect between the minima. The curves keep to one orbital, so barriers beyond that change are less sure.", "In r²SCAN the level lies outside the gap, so one of the two charges would give up its carrier to a band."]}, "run_times": ["HSE06 relaxation and search for lower electronic states in our DFT code, 2 runs (170 atoms): 29 to 42 s each on one H100.", "HSE06 relaxation and search for lower electronic states in our DFT code (170 atoms): 30 s on one H200.", "HSE06 in our DFT code: both charges' relaxations, the points of both curves, and the searches for lower electronic states (170 atoms): 225 s on one H100.", "HSE06 relaxation of the perfect supercell, and band edges in the primitive cell, in our DFT code (170 atoms): 19 s on one H200.", "HSE06 electron–phonon couplings with the band edges in our DFT code (170 atoms): 212 s on one H100.", "DD-r²SCAN in our DFT code: both charges' relaxations, the points of both curves, and the searches for lower electronic states (170 atoms): 342 s on one H100.", "DD-r²SCAN relaxation of the perfect supercell, and band edges in the primitive cell, in our DFT code (170 atoms): 17 s on one H200.", "HISS in our DFT code: both charges' relaxations, the points of both curves, and the searches for lower electronic states (170 atoms): 283 s on one H100.", "HISS relaxation of the perfect supercell, and band edges in the primitive cell, in our DFT code (170 atoms): 51 s on one H200.", "r²SCAN in our DFT code: both charges' relaxations, the points of both curves, and the searches for lower electronic states (170 atoms): 1,205 s on 32 vCPUs (AMD EPYC 9755).", "r²SCAN relaxation of the perfect supercell, and band edges in the primitive cell, in our DFT code (170 atoms): 20 s on 32 vCPUs (AMD EPYC)."]}